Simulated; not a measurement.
{"reaction": "MoF(OH)4 → Mo(OH)4 + F", "what": "Loss of F from fluorotetrahydroxomolybdenum as a radical, in the gas", "ligands": {"OH": "hydroxo"}, "about": "Each species is calculated as one uncharged molecule in vacuum, in its lowest form found, whatever its form in a real solid, liquid or vapour. Molecules are chosen to fill series, and some have never been made.", "series": ["Loss of X from Mo(OH)4X as a radical, in the gas", "Loss of F from MoFZ4 as a radical, in the gas", "Loss of F from MoFₙ(OH)₅₋ₙ as a radical, in the gas"], "method": {"program": "The DFT code, in Gaussian basis sets, with all electrons and scalar relativity (X2C).", "structures": "Shapes, conformers and spins were searched with the learned potential OrbMol-v2. The lowest few of each spin were then relaxed in PBE0-D3(BJ), which also gave the harmonic vibrations. That used x2c-TZVPPall on C and H, and the energies' basis on other atoms.", "energies": "Single points on those structures, each with a search for lower electronic states, in x2c-TZVPPall (quadruple zeta from K on) with added diffuse functions, and with no counterpoise correction. Open shells are unrestricted, and so is a singlet where that lowers it. Each species has the spin that is lowest in ωB97M-V, which is the main method. ωB97M(2) is a double hybrid. Its second-order term can fail badly for a partly filled d shell, above all in the first row.", "CCSD(T)": "On restricted Hartree–Fock orbitals, in x2c-TZVPPall, plus MP2's change on going to x2c-QZVPPall with added diffuse functions. Hf to Hg instead have cc-pwCVTZ-PP and cc-pwCVQZ-PP, with core potentials. The valence is correlated, with any shells just under it, and the rest is frozen. It isn't extrapolated to a complete basis.", "thermal_terms": "An ideal gas at 1 bar, of rigid rotors with PBE0-D3(BJ)'s unscaled harmonic vibrations. The entropy of modes under about 100 cm⁻¹ is damped by Grimme's formula. Only one conformer counts, so entropies and free energies of floppy molecules are rough. All the methods share these terms, and the spin–orbit shift.", "charges_and_bond_orders": "Intrinsic charges and spin populations come from the DFT code's own form of intrinsic atomic orbitals, and bond orders are Wiberg–Mayer indices in similar orbitals.", "spin_orbit_coupling": "Its shift is that of self-consistent two-component PBE0, in a triple-zeta basis with spin–orbit core potentials on heavy atoms. A light degenerate radical has its first-order lowering instead, and a free F, Cl or Br atom has its hydride's shift plus that lowering (an atom's from the DFT code's built-in PBE atom)."}, "check_against_measurements": "On 30 measured transition metals' bond enthalpies (nearly all to F, Cl or methyl, and none of them to Zr or Hf), ωB97M-V is off by a mean of 18 kJ/mol (4.8%), and passes the marks that were set beforehand. Its changes between like molecules are 23% off, and 47 of the 49 clear ones have the right sign. The other methods' mean errors are PBE0-D3(BJ) 3.7%, r²SCAN-D4 6.2%, ωB97M(2) 5.3%, CCSD(T) 3.8% on 25. CCSD(T)'s leaves out 1 case with a free Cu atom or opposed spins, withheld by a rule made after this check showed that such values can be far off.", "check_of_the_search": "Of 139 random reactions that were searched again, with 2.5 times the effort and other random starts, 0 of 263 species and 2 of 32 saddles came out over 4 kJ/mol lower. The largest fall in a barrier was 41 kJ/mol (13%). The reaction enthalpies moved by a mean of 0.1 kJ/mol (0.04%). That leaves out 1 whose repeat hadn't ended.", "products_less_reactants": {"enthalpy_at_298_K_kJ_per_mol": {"ωB97M-V": 443.0, "PBE0-D3(BJ)": 440.9, "r²SCAN-D4": 477.4, "ωB97M(2)": 455.1, "CCSD(T)": 446.9}, "agreement": "The 5 values agree on its sign. They span 36 kJ/mol, or 8% of ωB97M-V's.", "its_parts_kJ_per_mol": {"ωB97M-V electronic energy": 450.1, "spin–orbit shift": -1.7, "PBE0-D3(BJ) zero-point energy": -10.9, "heating to 298 K": 5.5}, "PBE0-D3(BJ)_entropy_at_298_K_J_per_mol_K": 156, "ωB97M-V_Gibbs_energy_at_1_bar_kJ_per_mol": {"298 K": 396, "500 K": 365, "700 K": 334}, "D3(BJ)_dispersion's_part_of_PBE0's_value_kJ_per_mol": 3.0}, "the_broken_bond_in_PBE0-D3(BJ)": {"ligand": "F", "distances_Å": {"Mo–F": 1.947}, "bond_order": 0.54, "relaxed_force_constant_N_per_m": 273, "ligand's_intrinsic_charge_e": -0.61, "ligand's_Bader_charge_e": -0.73, "electronic_energy_to_part_the_unrelaxed_fragments_kJ_per_mol": 508, "their_relaxation_afterwards_kJ_per_mol": {"the rest": -59, "the ligand": 0}}, "ceilings_on_the_rate": {"method": "A rough ceiling, as no path was searched: the equilibrium constant, times the rate at which the two products would rejoin if every collision of hard spheres 5 Å across did so, and at most kT/h. A barrier to rejoining, a change of spin or the need to line up makes the real rate lower, perhaps by powers of ten. It's the forward rate alone, in the high-pressure limit, so a small molecule at a reactor's pressure can be far slower, and a surface far faster. The rates aren't checked against measurements, and an error of 10 kJ/mol changes one 8-fold at 300 °C. The methods share their entropies, whose error can be tenfold too, and isn't in the spread.", "200 °C": {"log10_of_the_rate_per_s": {"ωB97M-V": -30.8, "PBE0-D3(BJ)": -30.6, "r²SCAN-D4": -34.6, "ωB97M(2)": -32.2, "CCSD(T)": -31.3}, "spread_across_methods_in_powers_of_ten": 4.0, "in_ωB97M-V": {"set_by": "the products' parting", "ΔH_kJ_per_mol": 444, "log10_of_the_prefactor_of_exp(−ΔH/RT)_per_s": 18.2}}, "300 °C": {"log10_of_the_rate_per_s": {"ωB97M-V": -22.3, "PBE0-D3(BJ)": -22.1, "r²SCAN-D4": -25.5, "ωB97M(2)": -23.4, "CCSD(T)": -22.7}, "spread_across_methods_in_powers_of_ten": 3.3, "in_ωB97M-V": {"set_by": "the products' parting", "ΔH_kJ_per_mol": 444, "log10_of_the_prefactor_of_exp(−ΔH/RT)_per_s": 18.2}}, "400 °C": {"log10_of_the_rate_per_s": {"ωB97M-V": -16.4, "PBE0-D3(BJ)": -16.2, "r²SCAN-D4": -19.0, "ωB97M(2)": -17.3, "CCSD(T)": -16.7}, "spread_across_methods_in_powers_of_ten": 2.8, "in_ωB97M-V": {"set_by": "the products' parting", "ΔH_kJ_per_mol": 444, "log10_of_the_prefactor_of_exp(−ΔH/RT)_per_s": 18.1}}}, "species": [{"species": "MoF(OH)4", "name": "fluorotetrahydroxomolybdenum", "formula": "H4FMoO4", "spin": "doublet", "⟨S²⟩_in_ωB97M-V": 0.753, "starts_relaxed": {"by the learned potential": 44, "by DFT, until clearly higher": 4}, "in_PBE0-D3(BJ)": {"bonds_to_the_centre": [{"ligand": "F", "count": 1, "distances_Å": {"Mo–F": 1.947}, "bond_order": 0.54, "relaxed_force_constant_N_per_m": 273, "ligand's_intrinsic_charge_e": -0.61}, {"ligand": "OH", "count": 2, "distances_Å": {"Mo–O": 1.857}, "bond_order": 0.97, "relaxed_force_constant_N_per_m": 380, "ligand's_intrinsic_charge_e": -0.32}, {"ligand": "OH", "count": 2, "distances_Å": {"Mo–O": 1.872}, "bond_order": 0.95, "relaxed_force_constant_N_per_m": 399, "ligand's_intrinsic_charge_e": -0.34}], "angles_degrees": {"F–Mo–O": [86, 87, 178], "O–Mo–O": [92, 94, 95, 116, 126]}, "centre's_charge_e": {"intrinsic": 1.9, "Bader": 2.68}, "centre's_intrinsic_spin_population": 0.92, "dipole_moment_D": 1.12, "highest_filled_level_eV": -6.74, "orbital_gap_eV": 3.42, "zero_point_energy_kJ_per_mol": 149.9, "entropy_at_298_K_J_per_mol_K": 385, "strongest_harmonic_infrared_bands_[cm⁻¹,km/mol]": [[472, 203], [679, 189], [713, 574], [748, 248], [3844, 272]], "atoms_Å": "Mo 0.000 0.000 0.000; F -1.793 -0.684 0.328; O -0.663 1.657 0.513; H -1.547 1.631 0.894; O -0.279 -0.491 -1.785; H -1.151 -0.886 -1.908; O 1.716 0.645 -0.394; H 2.039 0.583 -1.299; O 0.602 -1.336 1.141; H -0.095 -1.798 1.619"}}, {"species": "Mo(OH)4", "name": "tetrahydroxomolybdenum", "formula": "H4MoO4", "spin": "triplet", "⟨S²⟩_in_ωB97M-V": 2.007, "spins_tried": ["singlet", "triplet"], "electronic_energies_of_other_low_spins_over_this_one_kJ_per_mol": {"broken-symmetry singlet (a mixture of spins, with ⟨S²⟩ = 0.78 in ωB97M-V)": {"ωB97M-V": 25.7, "PBE0-D3(BJ)": 29.6, "r²SCAN-D4": 30.9, "ωB97M(2)": 23.5}}, "starts_relaxed": {"by the learned potential": 66, "by DFT, until clearly higher": 5}, "in_PBE0-D3(BJ)": {"bonds_to_the_centre": [{"ligand": "OH", "count": 3, "distances_Å": {"Mo–O": 1.884}, "bond_order": 0.93, "relaxed_force_constant_N_per_m": 385, "ligand's_intrinsic_charge_e": -0.39}, {"ligand": "OH", "count": 1, "distances_Å": {"Mo–O": 1.933}, "bond_order": 0.9, "relaxed_force_constant_N_per_m": 335, "ligand's_intrinsic_charge_e": -0.43}], "angles_degrees": {"O–Mo–O": [92, 101, 102, 116, 119]}, "centre's_charge_e": {"intrinsic": 1.64, "Bader": 2.27}, "centre's_intrinsic_spin_population": 1.83, "dipole_moment_D": 2.31, "highest_filled_level_eV": -5.82, "orbital_gap_eV": 4.33, "zero_point_energy_kJ_per_mol": 139.0, "entropy_at_298_K_J_per_mol_K": 383, "strongest_harmonic_infrared_bands_[cm⁻¹,km/mol]": [[418, 139], [462, 123], [690, 419], [723, 254], [3845, 120]], "atoms_Å": "Mo 0.000 0.000 0.000; O -1.526 -0.583 0.938; H -1.947 0.066 1.511; O -0.145 0.397 -1.839; H -0.266 1.305 -2.131; O -0.130 1.767 0.773; H 0.524 2.413 0.497; O 1.704 -0.550 0.593; H 2.234 0.027 1.149"}}, {"species": "F", "name": "fluorine atom", "formula": "F", "smiles": "[F]", "spin": "doublet", "⟨S²⟩_in_ωB97M-V": 0.752}], "run_times": ["search over shapes, conformers and spins, with the learned potential OrbMol-v2, 2 runs (9 to 10 atoms): 92 to 105 s each on 4 vCPUs (AMD EPYC).", "PBE0-D3(BJ) relaxations and vibrations, in the DFT code, 3 runs (1 to 10 atoms): 4 to 1,288 s each on 4 vCPUs (AMD EPYC).", "single points in four functionals, with PBE0's charges and bond orders, in the DFT code, 4 runs (1 to 10 atoms): 3 to 137 s each on 4 vCPUs (AMD EPYC).", "PBE0 single points without and with spin–orbit coupling, in the DFT code, 3 runs (2 to 10 atoms): 3 to 50 s each on 4 vCPUs (AMD EPYC).", "CCSD(T) in a triple-zeta basis, and MP2 in a quadruple-zeta one, in the DFT code, 2 runs (9 to 10 atoms): 210 to 460 s each on 16 vCPUs (AMD EPYC).", "CCSD(T) in a triple-zeta basis, and MP2 in a quadruple-zeta one, in the DFT code (1 atoms): 4 s on 4 vCPUs (AMD EPYC).", "PBE0-D3(BJ) single points of the two unrelaxed fragments, in the DFT code (9 atoms): 9 s on 4 vCPUs (AMD EPYC)."]}